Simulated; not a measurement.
{"subject": "A step of wet etching: the Si–O bond of SiF₃–OSi(OH)₃, attacked in water by HF₂⁻, with 2 further water molecules", "context": "The cluster is a free molecule that stands for one site of SiO₂, with no lattice to hold it. The etchant is met in buffered and dilute HF. Clusters and etchants are crossed systematically, so this needn't be a workable etch, and one step's rate isn't a film's etch rate.", "cluster_smiles": "O[Si](O)(O)[O:2][Si:1](F)(F)F", "etchant_smiles": "[F-:3].F", "numbered_atoms": "1 is the centre, 2 leaves it, and 3 or an atom like it attacks. Protons on N, O, S and halogens are free to move, so the names are of the starting forms.", "total_charge": -1, "method": {"search": "A learned potential (OrbMol-v2), with a correction for the solvent that we fitted to DFT, searched at random for the complexes, intermediates and saddles, with protons passing directly or by way of the other molecules. It kept only paths on which the named etchant breaks the named bond, though a water may bind the centre too, and which leave the cluster's other bonds whole. So an attack by another of the molecules, on another bond or on a capping group may be faster. Most of that search ran on a quicker network that we taught to copy the potential, which then refined the lowest. All structures are closed shells, so no path by way of radicals, or of the solid's own electrons and holes, was searched.", "structures_and_vibrations": "B3LYP-D4 in PySCF, in a C-PCM continuum of water with SMD's radii (but at least 2 Å for metals), then converged the lowest candidates, followed each saddle downhill to both its ends by relaxations in short steps, and gave the vibrations, by differences of its forces. Its basis is def2-SVP on H to F, and def2-TZVP on heavier atoms without the main groups' f functions, with diffuse functions on N, chalcogens and halogens. Every structure, vibration and energy here is from DFT or beyond. ", "energies": "Final energies are single points by PySCF, in the def2-TZVPD basis with density fitting, in SMD's continuum of water at 25 °C, with SMD18's radii for Br and I and at least 2 Å for each metal. Elements past Kr have def2's scalar-relativistic core potentials, and there is no other relativity, no spin–orbit coupling and no counterpoise correction. The second continuum is C-PCM, with 1.2 times the van der Waals radii (1.32 Å for H, and at least 2.4 Å for metals) and no surface tensions. The values in a vacuum are on the same structures. There most ions with two or more negative charges don't bind their last electrons, which only the basis holds in. CCSD(T) is a composite estimate of its basis limit in a vacuum, with ωB97M-V's solvation energy added: Hartree–Fock in quadruple zeta, MP2's correlation extrapolated from triple and quadruple zeta (both by PySCF), and Psi4's DLPNO-CCSD(T) less its local MP2 in triple zeta, with its normal cut-offs, but for a tight one on pairs and looser ones on triples. The bases are jun-cc-pV(n+d)Z for H, B to F and Al to Cl, cc-pwCVnZ for the d block, and aug-cc-pwCVnZ less its highest diffuse shell for the heavier p block, with core potentials from Cu on. The d block's outer cores and the heavier p block's d shells are correlated, and other cores are frozen. On 14 small reactions of ours, the local approximation was 0.014 eV (0.6% of their mean size) from canonical CCSD(T) on average, and at most 0.04 eV (3%), and bound every complex a little too weakly.", "charges_and_bond_orders": "Charges, Wiberg's bond orders (both in intrinsic atomic orbitals) and frontier levels are ωB97M-V's in SMD. Atoms are numbered by their lines in that point's own structure, and angles are in degrees.", "free_energies": "A free energy adds to each method's energy the zero-point and thermal terms of a rigid rotor and harmonic oscillator, with Grimme's free-rotor entropy for soft modes, at 1 mol/L. Each state is the lowest arrangement that was found for it, with no symmetry number or entropy of conformers, so values are for one bond. Changes of conformer and of hydrogen bonds, the moves of protons away from an intermediate's centre or within the reactants' and products' complexes, and a metal's uptake of water are all taken to be fast.", "barriers_and_rates": "The barrier is the largest rise in free energy along the path, from the separate reactants, their complex, or any intermediate that is reached before that rise's top. B3LYP-D4, with estimated thermal terms, judges which minima off the path are so reached. But where such a minimum seemed deep enough to raise the barrier, and its way in lay within about 30 kJ/mol of that top, ωB97M-V at 25 °C settles it for all methods. Every method's barrier is along the path that is lowest by ωB97M-V, which needn't be its own lowest. Rates are Eyring's, with no tunnelling or recrossing. The continuum is that of pure water at 25 °C at every temperature, which is a rough stand-in for a hot or concentrated bath, and its own entropy is counted in the energy. Bringing molecules together costs a gas's entropy here, so a barrier from the separate reactants probably grows too fast with temperature, by roughly 15 kJ/mol in 100 K, and these rates give no reliable activation energy."}, "known_errors": "These calculations missed their check against measurements, in every method. On 31 measured rates of molecules in water, ωB97M-V's barriers are 13 kJ/mol (17%) off on average, which is over a hundredfold in rate. It orders 49 of 53 clearly different pairs of molecules' rates rightly, but its differences are about as far off as the measured ones are large. Against 19 etch rates of Si, Ge and their compounds, each taken as one site's barrier, it's 27 kJ/mol (30%) off, and orders only 16 of 21 clear pairs rightly, so it doesn't predict selectivities. Its 22 activation energies are 30 kJ/mol (51%) too low on average. No molecule tested an oxidation, fluoride's attack on Si, or any bond of Si or Ge but Si–O, and nothing tested HfO₂, ZrO₂, a low-k film or any III–V compound but AlN. For Si–O bonds, ωB97M-V's barriers are 13 kJ/mol (19%) too high on average for four methylsiloxanes with H₃O⁺ and OH⁻, but 30 (30%) too low against six etch rates of silica. In our own tests, three new searches in place of the one, with an earlier and less thorough way of following them up, moved 102 barriers by 4 kJ/mol (6%) on average, 13 of them by over 10, and by at most 26. Converging and vibrating the structures again in a triple-zeta basis on every atom moved 21 smaller cases' barriers by 1.2 kJ/mol (1.4%) on average, and by at most 4. The forces leave out the grid's response. Adding it, on a finer grid, moved 34 structures' free energies by 0.3 kJ/mol on average (0.4% of a typical barrier), and by at most 3.", "separate_reactants": {"about": "The zero of every level is the cluster alone at 1 mol/L, and the etchant together with its waters at 1 mol/L, each in the continuum. The etchant's waters are arranged as in a further search, for forms with fewer hydrogen bonds, whose softer vibrations lower the free energy. ", "cluster": {"centre": "Si6", "centre's_charge": 2.16, "centre's_neighbours": [{"atoms": "Si6–O5", "group": "O(Si), which leaves", "length_ang": 1.58, "bond_order": 0.79, "charge": -1.03, "hydrogen_bonds_accepted": 0}, {"atoms": "Si6–F7", "group": "F", "length_ang": 1.584, "bond_order": 0.66, "charge": -0.57, "hydrogen_bonds_accepted": 0, "angle_from_the_leaving_atom": 112}, {"atoms": "Si6–F8", "group": "F", "length_ang": 1.582, "bond_order": 0.67, "charge": -0.57, "hydrogen_bonds_accepted": 0, "angle_from_the_leaving_atom": 111}, {"atoms": "Si6–F9", "group": "F", "length_ang": 1.584, "bond_order": 0.66, "charge": -0.57, "hydrogen_bonds_accepted": 0, "angle_from_the_leaving_atom": 112}], "highest_filled_eV": -11.769, "lowest_empty_eV": 0.443, "imaginary_modes_counted_as_real_per_cm": ["36i"]}, "etchant_with_its_waters": {"molecules": "HF₂⁻ + 2 H₂O", "highest_filled_eV": -11.267, "imaginary_modes_counted_as_real_per_cm": ["16i", "4i"]}}, "mechanism": "associative: the centre takes a new group, and the bond breaks afterwards", "lowest_path_found": [{"point": "the reactants' complex", "molecules": "Si₂H₃O₄F₃ + HF₂⁻ + 2 H₂O", "free_energy_at_25_C_kJ_per_mol": {"ωB97M-V": 8.8, "PBE0-D3(BJ)": 6.6, "r²SCAN-D4": -1.0, "LC-ωPBE-D3(BJ)": 12.9, "ωB97M-V in C-PCM": 8.6}, "energy_without_thermal_terms_by_ωB97M-V_kJ_per_mol": -58.2, "centre": "Si6", "centre's_charge": 2.14, "centre's_neighbours": [{"atoms": "Si6–O5", "group": "O(Si), which leaves", "length_ang": 1.574, "bond_order": 0.81, "charge": -1.02, "hydrogen_bonds_accepted": 0}, {"atoms": "Si6–F7", "group": "F", "length_ang": 1.585, "bond_order": 0.66, "charge": -0.57, "hydrogen_bonds_accepted": 0, "angle_from_the_leaving_atom": 114}, {"atoms": "Si6–F8", "group": "F", "length_ang": 1.591, "bond_order": 0.65, "charge": -0.57, "hydrogen_bonds_accepted": 0, "angle_from_the_leaving_atom": 111}, {"atoms": "Si6–F9", "group": "F", "length_ang": 1.584, "bond_order": 0.66, "charge": -0.57, "hydrogen_bonds_accepted": 0, "angle_from_the_leaving_atom": 112}], "imaginary_modes_counted_as_real_per_cm": ["9i"]}, {"point": "saddle 1", "what": "Between the two ends of its descents, Si6–F11 forms.", "unstable_mode_per_cm": "25i", "that_mode_mostly_changes": ["Si6–F11"], "free_energy_at_25_C_kJ_per_mol": {"ωB97M-V": 18.1, "PBE0-D3(BJ)": 18.2, "r²SCAN-D4": 8.1, "LC-ωPBE-D3(BJ)": 25.2, "ωB97M-V in C-PCM": 16.2}, "energy_without_thermal_terms_by_ωB97M-V_kJ_per_mol": -57.1, "centre": "Si6", "centre's_charge": 2.12, "centre's_neighbours": [{"atoms": "Si6–O5", "group": "O(Si), which leaves", "length_ang": 1.58, "bond_order": 0.79, "charge": -1.02, "hydrogen_bonds_accepted": 0}, {"atoms": "Si6–F7", "group": "F", "length_ang": 1.603, "bond_order": 0.63, "charge": -0.58, "hydrogen_bonds_accepted": 0, "angle_from_the_leaving_atom": 107}, {"atoms": "Si6–F8", "group": "F", "length_ang": 1.587, "bond_order": 0.66, "charge": -0.57, "hydrogen_bonds_accepted": 0, "angle_from_the_leaving_atom": 116}, {"atoms": "Si6–F9", "group": "F", "length_ang": 1.586, "bond_order": 0.66, "charge": -0.57, "hydrogen_bonds_accepted": 0, "angle_from_the_leaving_atom": 115}, {"atoms": "Si6–F11", "group": "F", "length_ang": 2.62, "bond_order": 0.09, "charge": -0.6, "hydrogen_bonds_accepted": 2, "angle_from_the_leaving_atom": 80}]}, {"point": "intermediate 1", "what": "an adduct", "molecules": "Si₂H₃O₄F₄⁻ + HF + 2 H₂O", "free_energy_at_25_C_kJ_per_mol": {"ωB97M-V": -22.2, "PBE0-D3(BJ)": -20.2, "r²SCAN-D4": -29.5, "LC-ωPBE-D3(BJ)": -16.9, "ωB97M-V in C-PCM": -22.5}, "energy_without_thermal_terms_by_ωB97M-V_kJ_per_mol": -105.7, "centre": "Si6", "centre's_charge": 2.06, "centre's_neighbours": [{"atoms": "Si6–O5", "group": "O(Si), which leaves", "length_ang": 1.647, "bond_order": 0.67, "charge": -1.03, "hydrogen_bonds_accepted": 0}, {"atoms": "Si6–F7", "group": "F", "length_ang": 1.715, "bond_order": 0.49, "charge": -0.62, "hydrogen_bonds_accepted": 1, "angle_from_the_leaving_atom": 90}, {"atoms": "Si6–F8", "group": "F", "length_ang": 1.632, "bond_order": 0.6, "charge": -0.6, "hydrogen_bonds_accepted": 0, "angle_from_the_leaving_atom": 120}, {"atoms": "Si6–F9", "group": "F", "length_ang": 1.634, "bond_order": 0.6, "charge": -0.6, "hydrogen_bonds_accepted": 0, "angle_from_the_leaving_atom": 121}, {"atoms": "Si6–F10", "group": "F", "length_ang": 1.691, "bond_order": 0.52, "charge": -0.64, "hydrogen_bonds_accepted": 0, "angle_from_the_leaving_atom": 93}]}, {"point": "saddle 2", "what": "Between the two ends of its descents, Si6–F11 forms and H20 moves from F11 to O13.", "unstable_mode_per_cm": "136i", "that_mode_mostly_changes": ["Si6–F11", "O13–H20", "F11–H20"], "free_energy_at_25_C_kJ_per_mol": {"ωB97M-V": 3.4, "PBE0-D3(BJ)": 14.2, "r²SCAN-D4": -3.1, "LC-ωPBE-D3(BJ)": 14.6, "ωB97M-V in C-PCM": 11.6}, "energy_without_thermal_terms_by_ωB97M-V_kJ_per_mol": -83.2, "centre": "Si6", "centre's_charge": 2.01, "centre's_neighbours": [{"atoms": "Si6–O5", "group": "O(Si), which leaves", "length_ang": 1.689, "bond_order": 0.62, "charge": -1.03, "hydrogen_bonds_accepted": 0}, {"atoms": "Si6–F7", "group": "F", "length_ang": 1.701, "bond_order": 0.5, "charge": -0.61, "hydrogen_bonds_accepted": 1, "angle_from_the_leaving_atom": 89}, {"atoms": "Si6–F8", "group": "F", "length_ang": 1.674, "bond_order": 0.54, "charge": -0.63, "hydrogen_bonds_accepted": 0, "angle_from_the_leaving_atom": 91}, {"atoms": "Si6–F9", "group": "F", "length_ang": 1.671, "bond_order": 0.55, "charge": -0.63, "hydrogen_bonds_accepted": 0, "angle_from_the_leaving_atom": 163}, {"atoms": "Si6–F10", "group": "F", "length_ang": 1.645, "bond_order": 0.56, "charge": -0.62, "hydrogen_bonds_accepted": 0, "angle_from_the_leaving_atom": 99}, {"atoms": "Si6–F11", "group": "FH", "length_ang": 2.336, "bond_order": 0.16, "charge": -0.54, "hydrogen_bonds_accepted": 1, "angle_from_the_leaving_atom": 84}], "other_changing_bonds": [{"atoms": "F11–H20", "length_ang": 1.111, "bond_order": 0.44}, {"atoms": "O13–H20", "length_ang": 1.244, "bond_order": 0.38}]}, {"point": "intermediate 2", "what": "an adduct", "molecules": "Si₂H₃O₄F₅²⁻ + H₃O⁺ + H₂O", "free_energy_at_25_C_kJ_per_mol": {"ωB97M-V": -17.4, "PBE0-D3(BJ)": -5.9, "r²SCAN-D4": -23.8, "LC-ωPBE-D3(BJ)": -7.4, "ωB97M-V in C-PCM": -8.3}, "energy_without_thermal_terms_by_ωB97M-V_kJ_per_mol": -113.3, "centre": "Si6", "centre's_charge": 1.99, "centre's_neighbours": [{"atoms": "Si6–O5", "group": "O(Si), which leaves", "length_ang": 1.746, "bond_order": 0.55, "charge": -1.04, "hydrogen_bonds_accepted": 0}, {"atoms": "Si6–F7", "group": "F", "length_ang": 1.727, "bond_order": 0.47, "charge": -0.62, "hydrogen_bonds_accepted": 1, "angle_from_the_leaving_atom": 89}, {"atoms": "Si6–F8", "group": "F", "length_ang": 1.723, "bond_order": 0.48, "charge": -0.63, "hydrogen_bonds_accepted": 1, "angle_from_the_leaving_atom": 92}, {"atoms": "Si6–F9", "group": "F", "length_ang": 1.692, "bond_order": 0.51, "charge": -0.65, "hydrogen_bonds_accepted": 0, "angle_from_the_leaving_atom": 92}, {"atoms": "Si6–F10", "group": "F", "length_ang": 1.698, "bond_order": 0.52, "charge": -0.65, "hydrogen_bonds_accepted": 0, "angle_from_the_leaving_atom": 177}, {"atoms": "Si6–F11", "group": "F", "length_ang": 1.766, "bond_order": 0.44, "charge": -0.6, "hydrogen_bonds_accepted": 1, "angle_from_the_leaving_atom": 90}]}, {"point": "saddle 3", "what": "Between the two ends of its descents, H20 moves from O13 to O5.", "unstable_mode_per_cm": "348i", "that_mode_mostly_changes": ["O5–H20", "O13–H20"], "free_energy_at_25_C_kJ_per_mol": {"ωB97M-V": -32.0, "PBE0-D3(BJ)": -20.6, "r²SCAN-D4": -40.9, "LC-ωPBE-D3(BJ)": -23.4, "ωB97M-V in C-PCM": -23.1}, "energy_without_thermal_terms_by_ωB97M-V_kJ_per_mol": -117.4, "note": "By ωB97M-V, with the thermal terms, it lies under a neighbouring minimum, and so is no barrier from that side.", "centre": "Si6", "centre's_charge": 2.0, "centre's_neighbours": [{"atoms": "Si6–O5", "group": "O(Si), which leaves", "length_ang": 1.845, "bond_order": 0.44, "charge": -0.94, "hydrogen_bonds_accepted": 1}, {"atoms": "Si6–F7", "group": "F", "length_ang": 1.718, "bond_order": 0.48, "charge": -0.62, "hydrogen_bonds_accepted": 1, "angle_from_the_leaving_atom": 89}, {"atoms": "Si6–F8", "group": "F", "length_ang": 1.716, "bond_order": 0.49, "charge": -0.63, "hydrogen_bonds_accepted": 1, "angle_from_the_leaving_atom": 89}, {"atoms": "Si6–F9", "group": "F", "length_ang": 1.685, "bond_order": 0.52, "charge": -0.65, "hydrogen_bonds_accepted": 0, "angle_from_the_leaving_atom": 88}, {"atoms": "Si6–F10", "group": "F", "length_ang": 1.684, "bond_order": 0.53, "charge": -0.64, "hydrogen_bonds_accepted": 0, "angle_from_the_leaving_atom": 179}, {"atoms": "Si6–F11", "group": "F", "length_ang": 1.707, "bond_order": 0.49, "charge": -0.64, "hydrogen_bonds_accepted": 0, "angle_from_the_leaving_atom": 88}], "other_changing_bonds": [{"atoms": "O5–H20", "length_ang": 1.269, "bond_order": 0.35}, {"atoms": "O13–H20", "length_ang": 1.155, "bond_order": 0.47}]}, {"point": "intermediate 3", "what": "an adduct", "molecules": "Si₂H₄O₄F₅⁻ + 2 H₂O", "free_energy_at_25_C_kJ_per_mol": {"ωB97M-V": -37.2, "PBE0-D3(BJ)": -22.3, "r²SCAN-D4": -38.7, "LC-ωPBE-D3(BJ)": -25.7, "ωB97M-V in C-PCM": -32.8}, "energy_without_thermal_terms_by_ωB97M-V_kJ_per_mol": -126.8, "centre": "Si6", "centre's_charge": 2.01, "centre's_neighbours": [{"atoms": "Si6–O5", "group": "OH(Si), which leaves", "length_ang": 1.932, "bond_order": 0.36, "charge": -0.86, "hydrogen_bonds_accepted": 0}, {"atoms": "Si6–F7", "group": "F", "length_ang": 1.68, "bond_order": 0.52, "charge": -0.64, "hydrogen_bonds_accepted": 0, "angle_from_the_leaving_atom": 87}, {"atoms": "Si6–F8", "group": "F", "length_ang": 1.714, "bond_order": 0.49, "charge": -0.63, "hydrogen_bonds_accepted": 1, "angle_from_the_leaving_atom": 87}, {"atoms": "Si6–F9", "group": "F", "length_ang": 1.671, "bond_order": 0.54, "charge": -0.64, "hydrogen_bonds_accepted": 0, "angle_from_the_leaving_atom": 178}, {"atoms": "Si6–F10", "group": "F", "length_ang": 1.682, "bond_order": 0.53, "charge": -0.65, "hydrogen_bonds_accepted": 0, "angle_from_the_leaving_atom": 88}, {"atoms": "Si6–F11", "group": "F", "length_ang": 1.699, "bond_order": 0.5, "charge": -0.63, "hydrogen_bonds_accepted": 0, "angle_from_the_leaving_atom": 85}]}, {"point": "saddle 4", "what": "Between the two ends of its descents, Si6–O5 breaks.", "unstable_mode_per_cm": "55i", "that_mode_mostly_changes": ["O5–Si6"], "free_energy_at_25_C_kJ_per_mol": {"ωB97M-V": -19.5, "PBE0-D3(BJ)": -8.5, "r²SCAN-D4": -21.7, "LC-ωPBE-D3(BJ)": -5.2, "ωB97M-V in C-PCM": -16.3}, "energy_without_thermal_terms_by_ωB97M-V_kJ_per_mol": -106.6, "centre": "Si6", "centre's_charge": 2.09, "centre's_neighbours": [{"atoms": "Si6–O5", "group": "OH(Si), which leaves", "length_ang": 3.069, "bond_order": 0.04, "charge": -0.92, "hydrogen_bonds_accepted": 0}, {"atoms": "Si6–F7", "group": "F", "length_ang": 1.652, "bond_order": 0.57, "charge": -0.59, "hydrogen_bonds_accepted": 1, "angle_from_the_leaving_atom": 73}, {"atoms": "Si6–F8", "group": "F", "length_ang": 1.664, "bond_order": 0.56, "charge": -0.63, "hydrogen_bonds_accepted": 0, "angle_from_the_leaving_atom": 81}, {"atoms": "Si6–F9", "group": "F", "length_ang": 1.621, "bond_order": 0.6, "charge": -0.6, "hydrogen_bonds_accepted": 0, "angle_from_the_leaving_atom": 177}, {"atoms": "Si6–F10", "group": "F", "length_ang": 1.69, "bond_order": 0.52, "charge": -0.61, "hydrogen_bonds_accepted": 1, "angle_from_the_leaving_atom": 89}, {"atoms": "Si6–F11", "group": "F", "length_ang": 1.637, "bond_order": 0.59, "charge": -0.61, "hydrogen_bonds_accepted": 0, "angle_from_the_leaving_atom": 71}]}, {"point": "the products' complex", "molecules": "SiH₂OF₅⁻ + SiH₄O₄ + H₂O", "free_energy_at_25_C_kJ_per_mol": {"ωB97M-V": -43.4, "PBE0-D3(BJ)": -30.3, "r²SCAN-D4": -45.7, "LC-ωPBE-D3(BJ)": -31.6, "ωB97M-V in C-PCM": -39.2}, "energy_without_thermal_terms_by_ωB97M-V_kJ_per_mol": -135.2, "centre": "Si6", "centre's_charge": 2.02, "centre's_neighbours": [{"atoms": "Si6–O5", "group": "OH(Si), which leaves", "length_ang": 6.078, "bond_order": 0, "charge": -0.92, "hydrogen_bonds_accepted": 0}, {"atoms": "Si6–F7", "group": "F", "length_ang": 1.682, "bond_order": 0.52, "charge": -0.65, "hydrogen_bonds_accepted": 0}, {"atoms": "Si6–F8", "group": "F", "length_ang": 1.672, "bond_order": 0.54, "charge": -0.64, "hydrogen_bonds_accepted": 0}, {"atoms": "Si6–F9", "group": "F", "length_ang": 1.714, "bond_order": 0.48, "charge": -0.61, "hydrogen_bonds_accepted": 1}, {"atoms": "Si6–F10", "group": "F", "length_ang": 1.708, "bond_order": 0.48, "charge": -0.61, "hydrogen_bonds_accepted": 1}, {"atoms": "Si6–F11", "group": "F", "length_ang": 1.68, "bond_order": 0.53, "charge": -0.65, "hydrogen_bonds_accepted": 0}, {"atoms": "Si6–O13", "group": "OH₂", "length_ang": 1.9, "bond_order": 0.39, "charge": -0.7, "hydrogen_bonds_accepted": 0}]}], "barrier": {"at_25_C_kJ_per_mol": {"ωB97M-V": 25.7, "PBE0-D3(BJ)": 34.4, "r²SCAN-D4": 26.4, "LC-ωPBE-D3(BJ)": 31.6, "ωB97M-V in C-PCM": 34.1}, "range_over_the_methods_kJ_per_mol": 8.7, "that_range_as_percent_of_ωB97M-V's_barrier": 34, "by_ωB97M-V_it_runs": "from intermediate 1 to saddle 2", "its_parts_by_ωB97M-V_kJ_per_mol": {"energy_in_a_vacuum": 107.3, "the_continuum": -84.8, "zero_point_energy": -1.0, "thermal_enthalpy": -3.1, "minus_T_times_entropy": 7.3}, "the_same_rise_by_the_structures'_B3LYP-D4_kJ_per_mol": 32.9}, "rates": [{"celsius": 25, "barrier_by_ωB97M-V_kJ_per_mol": 25.7, "log10_of_the_rate_per_second_with_1_mol_per_L_of_etchant": {"ωB97M-V": 8.3, "PBE0-D3(BJ)": 6.8, "r²SCAN-D4": 8.2, "LC-ωPBE-D3(BJ)": 7.3, "ωB97M-V in C-PCM": 6.8}}, {"celsius": 80, "barrier_by_ωB97M-V_kJ_per_mol": 30.8, "log10_of_the_rate_per_second_with_1_mol_per_L_of_etchant": {"ωB97M-V": 8.3, "PBE0-D3(BJ)": 7.6, "r²SCAN-D4": 8.8, "LC-ωPBE-D3(BJ)": 7.3, "ωB97M-V in C-PCM": 7.7}}], "other_minima": [{"point": "intermediate 4", "what": "an adduct", "molecules": "Si₂H₅O₅F₄⁻ + HF + H₂O", "free_energy_at_25_C_kJ_per_mol": {"ωB97M-V": -13.4, "PBE0-D3(BJ)": 0.0, "r²SCAN-D4": -15.1, "LC-ωPBE-D3(BJ)": -4.9, "ωB97M-V in C-PCM": -13.1}, "energy_without_thermal_terms_by_ωB97M-V_kJ_per_mol": -103.1, "centre": "Si6", "centre's_charge": 1.98, "centre's_neighbours": [{"atoms": "Si6–O5", "group": "O(Si), which leaves", "length_ang": 1.793, "bond_order": 0.49, "charge": -0.99, "hydrogen_bonds_accepted": 1}, {"atoms": "Si6–F7", "group": "F", "length_ang": 1.684, "bond_order": 0.53, "charge": -0.64, "hydrogen_bonds_accepted": 0, "angle_from_the_leaving_atom": 176}, {"atoms": "Si6–F8", "group": "F", "length_ang": 1.693, "bond_order": 0.52, "charge": -0.62, "hydrogen_bonds_accepted": 1, "angle_from_the_leaving_atom": 92}, {"atoms": "Si6–F9", "group": "F", "length_ang": 1.68, "bond_order": 0.52, "charge": -0.64, "hydrogen_bonds_accepted": 0, "angle_from_the_leaving_atom": 89}, {"atoms": "Si6–F11", "group": "F", "length_ang": 1.687, "bond_order": 0.51, "charge": -0.64, "hydrogen_bonds_accepted": 0, "angle_from_the_leaving_atom": 90}, {"atoms": "Si6–O12", "group": "OH₂", "length_ang": 1.906, "bond_order": 0.39, "charge": -0.7, "hydrogen_bonds_accepted": 0, "angle_from_the_leaving_atom": 88}]}], "ways_into_side_wells": [{"from": "intermediate 1", "to": "intermediate 4", "point": "saddle 5", "what": "Between the two ends of its descents, Si6–O13 forms.", "unstable_mode_per_cm": "75i", "that_mode_mostly_changes": ["Si6–O13"], "free_energy_at_25_C_kJ_per_mol": {"ωB97M-V": -1.4, "PBE0-D3(BJ)": 8.9, "r²SCAN-D4": -4.4, "LC-ωPBE-D3(BJ)": 8.8, "ωB97M-V in C-PCM": -0.9}, "energy_without_thermal_terms_by_ωB97M-V_kJ_per_mol": -86.4, "centre": "Si6", "centre's_charge": 2.03, "centre's_neighbours": [{"atoms": "Si6–O5", "group": "O(Si), which leaves", "length_ang": 1.698, "bond_order": 0.62, "charge": -1.02, "hydrogen_bonds_accepted": 1}, {"atoms": "Si6–F7", "group": "F", "length_ang": 1.654, "bond_order": 0.58, "charge": -0.61, "hydrogen_bonds_accepted": 0, "angle_from_the_leaving_atom": 150}, {"atoms": "Si6–F8", "group": "F", "length_ang": 1.673, "bond_order": 0.54, "charge": -0.63, "hydrogen_bonds_accepted": 0, "angle_from_the_leaving_atom": 89}, {"atoms": "Si6–F9", "group": "F", "length_ang": 1.693, "bond_order": 0.52, "charge": -0.62, "hydrogen_bonds_accepted": 0, "angle_from_the_leaving_atom": 89}, {"atoms": "Si6–F11", "group": "F", "length_ang": 1.631, "bond_order": 0.59, "charge": -0.61, "hydrogen_bonds_accepted": 0, "angle_from_the_leaving_atom": 106}, {"atoms": "Si6–O13", "group": "OH₂", "length_ang": 2.836, "bond_order": 0.07, "charge": -0.74, "hydrogen_bonds_accepted": 1, "angle_from_the_leaving_atom": 75}]}, {"from": "the reactants' complex", "to": "an adduct", "point": "held point 1", "what": "No lower saddle was found for this part, in which Si6–O13 forms. In its place this is the structure relaxed with Si6–O13 held apart, from which DFT falls to the bonded side when it's let go.", "force_left_on_that_bond_eV_per_ang": 0.05, "free_energy_at_25_C_kJ_per_mol": {"ωB97M-V": 29.0, "PBE0-D3(BJ)": 23.9, "r²SCAN-D4": 12.1, "LC-ωPBE-D3(BJ)": 31.7, "ωB97M-V in C-PCM": 33.2}, "energy_without_thermal_terms_by_ωB97M-V_kJ_per_mol": -48.0, "centre": "Si6", "centre's_charge": 2.14, "centre's_neighbours": [{"atoms": "Si6–O5", "group": "O(Si), which leaves", "length_ang": 1.575, "bond_order": 0.8, "charge": -1.03, "hydrogen_bonds_accepted": 0}, {"atoms": "Si6–F7", "group": "F", "length_ang": 1.59, "bond_order": 0.65, "charge": -0.57, "hydrogen_bonds_accepted": 0, "angle_from_the_leaving_atom": 111}, {"atoms": "Si6–F8", "group": "F", "length_ang": 1.585, "bond_order": 0.66, "charge": -0.57, "hydrogen_bonds_accepted": 0, "angle_from_the_leaving_atom": 114}, {"atoms": "Si6–F9", "group": "F", "length_ang": 1.585, "bond_order": 0.66, "charge": -0.57, "hydrogen_bonds_accepted": 0, "angle_from_the_leaving_atom": 112}, {"atoms": "Si6–O13", "group": "OH₂", "length_ang": 3.368, "bond_order": 0, "charge": -0.84, "hydrogen_bonds_accepted": 0, "angle_from_the_leaving_atom": 75}]}], "net_reaction": {"about": "That bond's reaction with the neutral reagent, between separate molecules in the continuum with no explicit water, each at 1 mol/L but for water, which is pure. Against eight measured equilibria, ωB97M-V's net reactions are 28 kJ/mol (109%) too favourable for the four in which HF replaces a borate's OH, and 6 (47%) off on average for the rest. Against the NBS tables (Wagman et al., J. Phys. Chem. Ref. Data 11, Suppl. 2, 1982), ωB97M-V in SMD hydrates a lone HF 14 kJ/mol (43%) too weakly, and a water 4 kJ/mol (16%) too strongly, which by itself makes the side with HF too high.", "smiles": "F + O[Si](O)(O)O[Si](F)(F)F >> F[Si](F)(F)F + O[Si](O)(O)O", "free_energy_at_25_C_kJ_per_mol": {"ωB97M-V": -12.5, "PBE0-D3(BJ)": -11.0, "r²SCAN-D4": -15.7, "LC-ωPBE-D3(BJ)": -8.5, "CCSD(T)": -12.9, "ωB97M-V in C-PCM": -8.7}, "energy_without_thermal_terms_by_ωB97M-V_kJ_per_mol": -4.9}, "other_saddles_or_held_points": {"about": "These are the structures' own B3LYP-D4 energies, with no thermal terms, above the reactants' complex. None is on the paths above.", "list": [{"between": ["intermediate 4", "an adduct"], "is_a_saddle": true, "energy_kJ_per_mol": -7.8, "changing_bonds_ang": ["O–H 1.18", "F–H 1.48", "F–H 1.30", "O–H 1.09", "O–H 1.02", "O–H 1.25"]}, {"between": ["the products' complex", "an adduct"], "is_a_saddle": true, "energy_kJ_per_mol": -1.0, "changing_bonds_ang": ["O–Si 2.66", "F–H 1.05", "O–H 1.34"]}, {"between": ["the products' complex", "an adduct"], "is_a_saddle": true, "energy_kJ_per_mol": 0.4, "changing_bonds_ang": ["O–Si 2.93"]}, {"between": ["intermediate 3", "intermediate 1"], "is_a_saddle": true, "energy_kJ_per_mol": 7.6, "changing_bonds_ang": ["Si–F 2.23", "F–H 1.13", "O–H 1.22"]}, {"between": ["intermediate 4", "an adduct"], "is_a_saddle": true, "energy_kJ_per_mol": 12.6, "changing_bonds_ang": ["Si–F 2.75"]}]}, "starts_in_the_search": 9533, "doubts": ["Some of these results are doubtful; see the notes after them."], "series": ["Si–OSi(OH)₃, with OH or F on the centre, in which what changes is the number of F groups on the centre", "SiF–OSi(OH)₃, with F or OSi(OH)₃ on the centre, in which what changes is the number of OSi(OH)₃ groups on the centre", "SiF₃ bound to another Si through O, in which what changes is the group that leaves", "SiF₃ bound to a glass's dopant through O, in which what changes is the group that leaves", "MF₃–OM(OH)₃, in which what changes is the element M", "MF₃–OSi(OH)₃, in which what changes is the element M", "SiF₃–OSi(OH)₃ with each etchant"], "structures_ang": {"the separate cluster": ["O -0.281 1.280 1.276", "Si -0.908 -0.029 0.536", "O -2.305 0.234 -0.246", "O -1.263 -1.268 1.523", "O 0.275 -0.456 -0.522", "Si 1.671 -0.263 -1.237", "F 1.926 1.240 -1.670", "F 1.758 -1.148 -2.545", "F 2.882 -0.685 -0.307", "H -0.795 1.749 1.951", "H -2.367 0.950 -0.896", "H -0.592 -1.604 2.136"], "the reactants' complex": ["O -1.303 -0.297 -1.124", "Si -1.237 0.368 0.358", "O -2.352 -0.322 1.310", "O -1.487 1.968 0.410", "O 0.282 0.084 0.967", "Si 1.677 -0.644 1.009", "F 2.162 -1.213 -0.388", "F 1.619 -1.905 1.978", "F 2.825 0.282 1.588", "F 2.084 1.760 -0.984", "F 0.642 3.333 -0.167", "O 0.674 0.400 -2.784", "O -1.957 -2.973 1.605", "H -0.602 -0.044 -1.790", "H -2.277 -1.305 1.429", "H -0.711 2.555 0.192", "H 1.388 2.543 -0.576", "H 0.393 1.024 -3.470", "H 1.252 0.925 -2.177", "H -2.043 -3.439 0.758", "H -1.028 -3.099 1.858"], "saddle 1": ["O 2.416 -0.427 -0.286", "Si 1.157 -0.184 -1.278", "O 0.774 1.376 -1.444", "O 1.546 -0.766 -2.756", "O -0.167 -0.997 -0.721", "Si -0.960 -1.946 0.261", "F -1.261 -3.303 -0.538", "F -0.164 -2.470 1.530", "F -2.418 -1.455 0.644", "F -2.034 1.863 1.311", "F -0.632 0.127 1.828", "O 1.949 0.205 2.259", "O -1.750 2.163 -1.326", "H 2.313 -0.175 0.676", "H -0.186 1.660 -1.436", "H 1.889 -1.670 -2.827", "H -1.366 1.042 1.563", "H 0.960 0.247 2.188", "H 2.229 1.103 2.490", "H -1.946 2.063 -0.364", "H -2.348 1.544 -1.774"], "intermediate 1": ["O 2.421 -1.427 1.543", "Si 1.523 -0.541 0.504", "O 1.324 1.005 1.051", "O 2.357 -0.618 -0.888", "O 0.014 -1.079 0.281", "Si -1.430 -1.311 1.038", "F -2.237 -1.245 -0.475", "F -2.012 -2.822 1.241", "F -2.338 -0.044 1.529", "F -0.717 -1.379 2.570", "F 0.860 0.053 -3.005", "O -0.598 2.530 -0.267", "O -1.245 0.711 -2.117", "H 2.121 -1.492 2.462", "H 2.110 1.525 1.280", "H 1.874 -0.367 -1.711", "H -0.089 0.338 -2.613", "H 0.070 2.050 0.273", "H -1.325 2.726 0.345", "H -1.055 1.420 -1.437", "H -1.628 -0.034 -1.605"], "saddle 2": ["O -1.503 0.106 -1.966", "Si -1.807 -0.418 -0.434", "O -3.439 -0.457 -0.260", "O -1.369 -1.982 -0.211", "O -1.056 0.508 0.644", "Si -0.010 1.810 0.894", "F 1.115 0.739 1.589", "F -0.899 2.779 -0.143", "F 1.249 2.901 0.759", "F -0.626 2.377 2.310", "F 0.936 1.103 -1.122", "O 1.108 -1.894 1.001", "O 2.186 -0.890 -1.188", "H -0.643 0.560 -2.040", "H -3.938 0.328 -0.529", "H -0.505 -2.108 0.243", "H 1.523 -2.507 1.626", "H 1.083 -1.014 1.438", "H 3.138 -0.721 -1.089", "H 1.557 0.182 -1.146", "H 1.899 -1.402 -0.375"], "intermediate 2": ["O -0.353 -2.204 0.147", "Si 0.244 -1.204 1.332", "O -0.798 -1.080 2.597", "O 1.601 -1.971 1.846", "O 0.485 0.205 0.632", "Si -0.199 1.809 0.541", "F 0.766 2.114 -0.858", "F -1.234 1.506 1.885", "F 1.002 2.440 1.553", "F -0.889 3.352 0.374", "F -1.477 1.204 -0.518", "O 1.240 0.168 -2.633", "O -0.981 -0.820 -1.951", "H -0.525 -3.142 0.321", "H -1.218 -0.196 2.613", "H 2.022 -1.655 2.660", "H 1.173 0.938 -2.017", "H 1.269 0.546 -3.527", "H -1.296 -0.011 -1.429", "H -0.768 -1.499 -1.232", "H -0.064 -0.501 -2.334"], "saddle 3": ["O 2.430 -1.536 -1.096", "Si 1.076 -0.727 -1.538", "O 0.027 -1.656 -2.384", "O 1.435 0.449 -2.614", "O 0.402 -0.083 -0.185", "Si 0.004 -1.008 1.361", "F -1.655 -0.626 1.126", "F 1.669 -1.386 1.530", "F 0.219 0.428 2.217", "F -0.366 -1.867 2.761", "F -0.192 -2.401 0.395", "O -2.540 1.902 0.994", "O -0.272 2.245 -0.180", "H 2.485 -1.670 -0.129", "H -0.432 -2.324 -1.850", "H 2.169 1.049 -2.415", "H -2.601 2.319 1.867", "H -2.335 0.954 1.168", "H -1.191 2.241 0.267", "H 0.065 1.141 -0.201", "H -0.396 2.556 -1.094"], "intermediate 3": ["O 2.341 0.281 1.728", "Si 1.117 0.721 0.746", "O 1.851 1.288 -0.578", "O 0.117 1.825 1.419", "O 0.165 -0.598 0.345", "Si -1.059 -1.493 1.542", "F -1.952 -1.899 0.178", "F -1.903 -0.005 1.643", "F -2.114 -2.228 2.609", "F -0.120 -2.877 1.365", "F -0.028 -0.940 2.773", "O -0.230 -0.936 -2.154", "O 0.272 1.716 -2.753", "H 2.072 -0.172 2.543", "H 1.307 1.536 -1.366", "H -0.762 1.461 1.650", "H -0.009 -0.775 -0.658", "H -1.153 -1.203 -2.294", "H 0.703 1.979 -3.582", "H -0.459 2.344 -2.633", "H -0.155 -0.025 -2.523"], "saddle 4": ["O 2.404 1.074 0.956", "Si 1.509 1.115 -0.419", "O 2.497 1.708 -1.588", "O 0.271 2.175 -0.365", "O 0.978 -0.405 -0.691", "Si -0.193 -1.793 1.782", "F 0.341 -0.305 2.259", "F 1.373 -2.347 1.895", "F -0.741 -2.580 3.090", "F -1.677 -1.060 1.440", "F -0.419 -2.743 0.468", "O -1.182 -0.630 -2.296", "O -2.173 0.992 -0.284", "H 1.975 0.611 1.696", "H 3.373 1.310 -1.694", "H -0.648 1.815 -0.298", "H 0.234 -0.533 -1.337", "H -1.083 -0.182 -3.150", "H -2.128 0.313 0.420", "H -2.999 1.478 -0.144", "H -1.711 -0.013 -1.742"], "the products' complex": ["O -1.568 1.462 1.051", "Si -2.160 0.805 -0.341", "O -2.369 -0.809 -0.205", "O -1.112 1.214 -1.517", "O -3.610 1.498 -0.622", "Si 1.622 -1.596 -0.684", "F 2.118 -2.907 0.244", "F 0.896 -2.534 -1.864", "F 0.162 -1.528 0.212", "F 1.189 -0.131 -1.449", "F 3.097 -1.573 -1.488", "O 1.181 1.706 1.273", "O 2.394 -0.489 0.653", "H -1.994 1.241 1.894", "H -1.527 -1.298 -0.077", "H -0.252 0.737 -1.540", "H 0.198 1.633 1.252", "H -4.161 1.167 -1.347", "H 1.894 0.361 0.913", "H 1.399 2.006 2.169", "H 2.604 -0.964 1.474"], "intermediate 4": ["O -2.568 -1.380 0.434", "Si -0.980 -1.127 0.745", "O -0.969 -0.052 1.991", "O -0.267 -2.550 1.131", "O -0.215 -0.433 -0.507", "Si 1.538 -0.361 -0.881", "F 3.171 -0.179 -1.246", "F 1.656 -2.050 -0.864", "F 1.155 -0.283 -2.515", "F -1.697 0.907 -1.968", "F 1.876 -0.250 0.768", "O 1.397 1.539 -0.840", "O 0.031 2.407 1.193", "H -2.816 -2.105 -0.160", "H -1.593 -0.157 2.725", "H 0.554 -2.728 0.636", "H -0.393 1.598 1.561", "H 0.842 1.915 -0.073", "H 1.065 1.934 -1.662", "H -1.087 0.370 -1.402", "H -0.703 2.986 0.935"], "saddle 5": ["O -1.791 -2.022 -1.138", "Si -0.278 -1.716 -0.595", "O 0.673 -1.160 -1.802", "O 0.182 -3.193 -0.056", "O -0.329 -0.581 0.587", "Si 0.832 -0.025 1.695", "F 2.156 0.906 2.041", "F -0.120 1.324 1.959", "F 1.906 -1.209 1.136", "F -0.640 2.829 -1.258", "F 0.496 -0.765 3.110", "O -2.176 1.268 -0.224", "O 1.531 1.179 -0.775", "H -2.258 -1.321 -1.616", "H 1.111 -0.298 -1.587", "H 1.020 -3.212 0.431", "H -1.575 0.627 0.232", "H -2.706 1.682 0.476", "H -1.313 2.203 -0.817", "H 0.878 1.879 -0.981", "H 2.401 1.604 -0.818"], "held point 1": ["O -3.159 0.443 0.904", "Si -1.602 0.303 0.436", "O -1.077 1.717 -0.146", "O -0.835 -0.276 1.735", "O -1.511 -0.806 -0.795", "Si -1.221 -2.234 -1.391", "F -2.572 -3.035 -1.633", "F -0.337 -3.155 -0.451", "F -0.511 -2.165 -2.807", "F 1.295 1.869 -1.090", "F 1.724 -0.368 1.754", "O 2.373 1.821 1.051", "O 1.822 -0.848 -0.984", "H -3.806 0.801 0.279", "H -0.166 1.786 -0.563", "H 0.166 -0.326 1.756", "H 1.980 2.493 1.633", "H 1.906 1.904 0.083", "H 2.095 0.841 1.428", "H 1.621 0.088 -1.192", "H 1.815 -0.856 -0.005"]}, "notes_on_the_results": {"doubts": ["For saddle 1: the surface is so flat that the vibrations don't confirm it as a saddle."]}, "run_times": ["search by a learned potential (OrbMol-v2) plus a model of solvation, 4 runs (9 to 21 atoms): 83 to 955 s each on 16 vCPUs (AMD EPYC, Intel Xeon).", "convergence of saddles, with the descents to their ends, by B3LYP-D4 in C-PCM water, in PySCF, 10 runs (21 atoms): 331 to 1,001 s each on 8 vCPUs (AMD EPYC, Intel Xeon).", "relaxation of the lowest candidates by B3LYP-D4 in C-PCM water, in PySCF, 6 runs (21 atoms): 187 to 422 s each on 8 vCPUs (AMD EPYC).", "vibrations by B3LYP-D4 in C-PCM water, in PySCF, 13 runs (12 to 21 atoms): 113 to 1,105 s each on 16 vCPUs (AMD EPYC, Intel Xeon).", "def2-TZVPD single points in PySCF, in four functionals in SMD water, and in ωB97M-V also in C-PCM and a vacuum, 22 runs (2 to 21 atoms): 11 to 3,002 s each on 4 vCPUs (AMD EPYC, Intel Xeon).", "relaxation of the lowest candidates by B3LYP-D4 in C-PCM water, in PySCF, 7 runs (2 to 12 atoms): 12 to 435 s each on 4 vCPUs (AMD EPYC, Intel Xeon).", "vibrations by B3LYP-D4 in C-PCM water, in PySCF, 6 runs (2 to 9 atoms): 7 to 95 s each on 4 vCPUs (AMD EPYC).", "search by a learned potential (OrbMol-v2) plus a model of solvation, 3 runs (2 to 9 atoms): 11 to 208 s each on 4 vCPUs (AMD EPYC, Intel Xeon)."]}